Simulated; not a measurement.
{"formula": "Ti6NbCo5", "space_group": "Immm", "property": "Bader charges", "method": {"name": "r²SCAN, with Bader's analysis of the density", "program": "our DFT code", "known_error": "In our tests on over 100 crystals, our DFT code's and VASP's mean charges of an element differed by 0.01 e in the median, and by about 0.3 e at most, in perchlorates, where our DFT code's match a calculation with all the electrons."}, "notes": ["Sites are numbered by element in the order of the structure's list, and are given only where an element's atoms differ by 0.05 e or more.", "A Bader charge is not an oxidation state: in a salt it's usually smaller, and in an alloy it also counts how the atoms share the space.", "Our own script averages the atoms' charges, and gives any maximum of the density on a bond between two like atoms of a non-metal or metalloid to those atoms.", "Electrons between the atoms, as in an electride, count as an atom's unless the density has a maximum there.", "The remaining notes are on the crystal's structure and ground state.", "r²SCAN puts the magnetic metals Cr, Fe and Co too low in energy beside many of their compounds, so one that has been made can seem unstable, most of all where that element is among its competing phases.", "r²SCAN can give a metal moments that are too large, or that the real one lacks, and can choose the wrong order."], "structure": {"cell": {"a": 4.277, "b": 6.056, "c": 12.853}, "sites": [["Ti", "4g", 0, 0.2568, 0], ["Ti", "8l", 0, 0.2471, 0.3308], ["Nb", "2b", 0, 0.5, 0.5], ["Co", "2c", 0.5, 0.5, 0], ["Co", "4i", 0, 0, 0.17], ["Co", "4j", 0.5, 0, 0.3312]], "relaxed_in": "r²SCAN", "starting_structure": "a calculated one from the Alexandria database"}, "values": {"mean_charges_e": {"Ti": 1.22, "Nb": -0.65, "Co": -1.33}, "charges_of_unlike_sites_e": {"Ti1": 1.17, "Ti2": 1.24, "Co1": -1.36, "Co2": -1.38, "Co3": -1.27}, "mean_basin_volumes_Å3": {"Ti": 10.3, "Nb": 18.9, "Co": 17.2}}, "ground_state": {"method": "r²SCAN", "program": "our DFT code", "energy_above_hull_meV_per_atom": 63, "magnetic_order": "ferromagnetic"}, "run_times": {"this_property": ["Our DFT code, r²SCAN single point with Bader charges (12 atoms, 540 k-points, spin-polarised): 65 s on 16 vCPUs (AMD EPYC)."]}}